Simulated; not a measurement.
{"material": "amorphous Sn₇₂Si₂₈ oxide", "family": "amorphous oxide semiconductors", "design": {"base": "Sn", "second": "Si", "second_percent": 28, "third": null, "third_percent": 0, "fourth": null, "fourth_percent": 0}, "nominal_atomic_percent": {"O": 66.67, "Si": 9.33, "Sn": 24.0}, "method": "One cell of this glass, which learned potentials quenched from the melt and DFT then relaxed. One cell's values scatter about the glass's. Springs kept the hot anions from pairing. So fast a quench leaves more disorder than a real glass has, and the composition may really crystallise or unmix. VASP then calculated the cells in r²SCAN+rVV10 at one k-point, without spin. A cell counts as relaxed if no force is over 0.15 eV/Å. A learned potential proposes how the ions follow a strain or a field, and directions in which it slides are pinned. That can leave one cell's modulus a fifth too high. The moduli are Voigt's averages, an upper bound. Neighbours are counted within 1.32 times the cation's usual distance to its three nearest anions, and their means are over the cations. The mean bond length averages each kind of bond's median. The formation energy is from the elements' crystals and molecules, whose runs had their own cutoff and k-meshes, with no correction. The electrons' responses are plain r²SCAN's. ε∞ is from our DFT code, by perturbation theory on a 3×3×3 mesh, with the cells as VASP had relaxed them. The ions' part of κ is VASP's, with Born charges from a finite field at one k-point. The spectrum is VASP's, of independent electrons on a 3×3×3 mesh, with the empty bands raised by HSE06's shift. Tauc's line is fitted where α is 30,000 to 200,000 per cm, and no gap is given where it ends well below the cells' lowest transitions. The index is at 633 nm, from our DFT code's ε∞, with that spectrum's dispersion.", "check_against_measurements": {"summary": "Against measurements on dense films and bulk glasses of oxides and oxynitrides, this method's mean error, and its root-mean-square error in a change, were: density 1% low and 5% (45 cases); Young's modulus 18% low and 21% (29 cases); index 1% high and 3% (34 cases); dielectric constant κ 3% low and 37% (76 cases); Tauc gap 13% low and 23% (31 cases, and 1 with no value). Over amorphous materials of all sorts, they were 1% high and 2% for 50 bond lengths, and 1% high and 13% for 53 coordination numbers. No formation energy or thermal conductivity was compared. Those cases had ε∞ from VASP's finite field at one k-point, so the index and κ with our DFT code's ε∞ haven't been compared with measurements.", "properties": {"density": {"bar": "met", "least_change_taken_as_resolved": "12%"}, "Young's modulus": {"bar": "missed, with an error in a change of 21% (23% among films), against a bar of 11% and 64% for predicting no change", "least_change_taken_as_resolved": "26%"}, "refractive index": {"bar": "missed, with an error in a change of 4.1% among films, against a bar of 3.5% and 19% for predicting no change", "least_change_taken_as_resolved": "7%"}, "dielectric constant κ": {"bar": "missed, with an error in a change of 37% (45% among films), against a bar of 15% and 90% for predicting no change", "least_change_taken_as_resolved": "57%"}, "mean bond length": {"bar": "missed, with an error in a change of 2.7% among films, against a bar of 2% and 22% for predicting no change", "least_change_taken_as_resolved": "4%"}, "mean coordination number": {"bar": "missed, with an error in a change of 13% (15% among films), against a bar of 10% and 69% for predicting no change", "least_change_taken_as_resolved": "17%"}}}, "atoms_in_the_cell": {"O": 68, "Si": 10, "Sn": 24}, "density_g_per_cm3": 5.245, "youngs_modulus_gpa": 99.377, "mean_coordination": 5.235, "mean_bond_length_angstrom": 1.967, "formation_energy_ev_per_atom": -2.046, "static_dielectric_constant": 10.579, "refractive_index": 1.91, "bulk_modulus_gpa": 80.751, "shear_modulus_gpa": 38.373, "electronic_dielectric_constant": 3.525, "hse06_gap_between_levels_at_gamma_ev": 3.147, "failures": [], "structure_from_the_learned_potential": {"cubic_cell_side_angstrom": 11.056, "positions_angstrom": {"O": [[5.046, 7.944, 7.772], [3.404, 9.163, 5.843], [10.704, 3.673, 10.283], [8.921, 8.293, 5.953], [5.307, 7.739, 10.571], [3.469, 5.179, 3.322], [1.787, 5.448, 9.686], [3.304, 5.709, 7.625], [0.08, 8.891, 4.636], [5.005, 6.344, 5.311], [7.365, 9.506, 7.75], [4.298, 10.495, 8.002], [2.186, 1.248, 1.312], [6.307, 10.009, 10.038], [8.464, 2.229, 5.978], [5.204, 4.02, 8.193], [6.411, 9.229, 1.985], [2.602, 8.543, 8.266], [10.845, 11.04, 2.878], [9.723, 9.671, 9.389], [1.242, 4.705, 1.472], [0.729, 5.062, 7.2], [0.888, 7.797, 9.847], [4.552, 5.091, 10.378], [10.491, 6.536, 0.358], [6.301, 8.643, 5.479], [5.137, 0.388, 1.412], [4.738, 10.762, 4.171], [6.013, 4.192, 3.515], [2.348, 9.944, 3.352], [4.746, 1.873, 9.798], [9.809, 1.08, 8.348], [3.915, 2.647, 2.748], [8.007, 7.868, 10.77], [2.684, 3.103, 10.762], [0.23, 2.523, 2.587], [4.172, 3.502, 5.265], [0.594, 9.378, 0.667], [1.117, 3.87, 4.941], [9.568, 4.684, 5.865], [1.209, 7.251, 2.316], [3.307, 6.978, 0.742], [3.406, 10.177, 10.935], [9.41, 8.574, 1.863], [7.842, 10.679, 5.455], [8.462, 3.344, 3.084], [5.791, 3.104, 0.756], [7.278, 1.555, 9.796], [0.287, 6.148, 4.627], [2.47, 2.735, 7.884], [9.607, 6.102, 8.965], [4.443, 8.222, 3.646], [10.443, 1.283, 0.316], [2.05, 1.137, 5.038], [7.216, 4.992, 10.658], [6.993, 6.425, 8.173], [6.28, 1.182, 7.071], [8.517, 5.72, 1.673], [0.173, 7.631, 6.982], [8.306, 3.63, 8.798], [10.544, 10.156, 6.882], [5.824, 6.16, 1.467], [0.982, 10.934, 8.989], [7.029, 4.813, 6.284], [8.018, 0.419, 2.223], [8.628, 3.12, 0.657], [7.004, 7.041, 3.646], [6.579, 1.645, 4.473]], "Si": [[10.515, 8.737, 6.085], [4.73, 6.368, 0.277], [5.697, 7.514, 4.459], [0.123, 4.969, 5.733], [3.682, 9.537, 4.267], [7.624, 9.226, 6.174], [3.904, 9.072, 7.396], [10.531, 10.703, 8.403], [4.38, 3.88, 3.695], [7.314, 1.105, 5.868]], "Sn": [[5.818, 0.442, 8.8], [1.548, 0.865, 3.181], [6.75, 8.186, 9.129], [1.552, 5.491, 3.299], [8.575, 5.191, 7.573], [4.068, 2.002, 0.79], [9.477, 1.693, 2.135], [2.492, 2.775, 5.974], [3.241, 4.145, 9.056], [9.982, 8.454, 10.895], [7.073, 4.323, 1.691], [1.44, 6.432, 0.367], [9.252, 5.118, 10.721], [1.486, 6.713, 8.092], [6.328, 3.405, 9.783], [6.291, 0.17, 3.074], [5.12, 9.585, 0.526], [7.602, 7.527, 1.83], [5.291, 5.839, 7.164], [7.642, 3.631, 4.828], [0.231, 9.034, 2.714], [0.895, 2.794, 0.612], [1.857, 9.556, 10.005], [9.251, 2.111, 9.895]]}}, "structure_relaxed_by_dft": {"cubic_cell_side_angstrom": 11.012, "positions_angstrom": {"O": [[5.022, 7.888, 7.742], [3.368, 9.097, 5.808], [10.663, 3.685, 10.241], [8.86, 8.229, 5.956], [5.297, 7.704, 10.527], [3.475, 5.177, 3.293], [1.777, 5.431, 9.667], [3.259, 5.66, 7.566], [0.046, 8.845, 4.608], [4.954, 6.294, 5.275], [7.309, 9.492, 7.712], [4.292, 10.444, 7.959], [2.177, 1.217, 1.295], [6.287, 9.966, 10.019], [8.488, 2.19, 5.894], [5.177, 3.997, 8.17], [6.402, 9.182, 1.997], [2.589, 8.487, 8.24], [10.796, 0.019, 2.896], [9.661, 9.692, 9.363], [1.258, 4.696, 1.469], [0.659, 5.02, 7.197], [0.859, 7.779, 9.807], [4.526, 5.064, 10.356], [10.448, 6.537, 0.379], [6.245, 8.585, 5.451], [5.122, 0.377, 1.423], [4.711, 10.71, 4.159], [5.987, 4.172, 3.503], [2.321, 9.904, 3.325], [4.733, 1.839, 9.766], [9.816, 1.137, 8.283], [3.864, 2.629, 2.752], [7.992, 7.819, 10.724], [2.677, 3.08, 10.716], [0.244, 2.546, 2.578], [4.145, 3.502, 5.269], [0.607, 9.376, 0.664], [1.108, 3.824, 4.931], [9.499, 4.681, 5.798], [1.217, 7.247, 2.319], [3.298, 6.993, 0.736], [3.408, 10.149, 10.88], [9.379, 8.574, 1.865], [7.78, 10.615, 5.381], [8.448, 3.334, 3.073], [5.768, 3.082, 0.765], [7.274, 1.53, 9.762], [0.31, 6.125, 4.624], [2.446, 2.699, 7.883], [9.586, 6.104, 8.927], [4.411, 8.172, 3.599], [10.42, 1.276, 0.305], [2.066, 1.101, 5.036], [7.19, 4.98, 10.611], [6.974, 6.405, 8.128], [6.292, 1.198, 7.045], [8.502, 5.689, 1.684], [0.175, 7.603, 6.957], [8.271, 3.62, 8.727], [10.47, 10.125, 6.841], [5.812, 6.137, 1.475], [0.996, 10.897, 8.925], [6.979, 4.768, 6.268], [8.004, 0.408, 2.226], [8.586, 3.093, 0.654], [6.997, 6.985, 3.649], [6.527, 1.657, 4.45]], "Si": [[10.452, 8.697, 6.061], [4.714, 6.345, 0.289], [5.658, 7.455, 4.42], [0.108, 4.926, 5.704], [3.652, 9.485, 4.238], [7.567, 9.179, 6.138], [3.881, 9.02, 7.357], [10.489, 10.692, 8.355], [4.359, 3.865, 3.693], [7.301, 1.101, 5.821]], "Sn": [[5.817, 0.428, 8.758], [1.557, 0.893, 3.174], [6.728, 8.152, 9.094], [1.565, 5.489, 3.288], [8.549, 5.195, 7.53], [4.055, 1.979, 0.792], [9.45, 1.692, 2.131], [2.477, 2.743, 5.976], [3.228, 4.124, 9.029], [9.946, 8.452, 10.849], [7.044, 4.308, 1.689], [1.436, 6.432, 0.378], [9.219, 5.125, 10.684], [1.457, 6.664, 8.071], [6.314, 3.377, 9.748], [6.279, 0.151, 3.076], [5.099, 9.528, 0.545], [7.604, 7.498, 1.839], [5.257, 5.797, 7.124], [7.619, 3.619, 4.807], [0.248, 9.035, 2.699], [0.897, 2.792, 0.607], [1.859, 9.524, 9.954], [9.23, 2.127, 9.845]]}}, "run_times": ["r²SCAN response to a field in our DFT code, 4 runs (99 to 102 atoms): 29 to 35 s each on one H100."]}